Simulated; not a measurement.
{"formula": "Sc6CrRu5", "space_group": "Cmmm", "property": "Mössbauer parameters", "of": {"nucleus": "99Ru"}, "method": {"name": "r²SCAN", "program": "dft", "known_error": "In our tests its isomer shifts missed 11 measured ones by 0.06 mm/s on average, of a range of 1.9."}, "notes": ["The parameters are for atoms at rest. Velocities are for the γ ray of 89.4 keV. The coupling is eQVzz, for the excited level's tabulated quadrupole moment Q of +231 mb (Stone, IAEA, INDC(NDS)-0833, 2021). A site's number counts its element's sites in the structure's order.", "The hyperfine field rests on the calculated magnetic order, leaves out its orbital and dipolar parts, which can be as large, and isn't given as a value. In our tests on two oxides, with parallel spins, it was 0.9 and 2.9 times the measured one.", "The isomer shift is against Ru metal, from the density at the nucleus by a straight line that is fitted to the measured shifts of 11 sites. Four of those are complex ions, which we calculated in salts of our own choice. We haven't compared this nucleus's calculated couplings with measured ones.", "The gradients are those of the magnetic state, whose order, uneven filling of the orbitals or slight distortion can give a site a gradient or an asymmetry that the structure's symmetry forbids.", "The remaining notes are on the crystal's structure and ground state.", "r²SCAN puts the magnetic metals Cr, Fe and Co too low in energy beside many of their compounds, so one that has been made can seem unstable, most of all where that element is among its competing phases.", "r²SCAN can give a metal moments that are too large, or that the real one lacks, and can choose the wrong order."], "caution": "Some of these results are doubtful; see the notes after them.", "values": {"sites": {"Ru1": {"isomer_shift_mm_per_s": -0.07, "quadrupole_coupling_mm_per_s": -0.19, "Vzz_1e21_V_per_m2": -2.47, "asymmetry": 0.18, "Vzz_axis": "along b", "contact_hyperfine_field_T": null}, "Ru2": {"isomer_shift_mm_per_s": -0.09, "quadrupole_coupling_mm_per_s": -0.12, "Vzz_1e21_V_per_m2": -1.6, "asymmetry": 0.23, "Vzz_axis": "along c", "contact_hyperfine_field_T": null}, "Ru3": {"isomer_shift_mm_per_s": -0.11, "quadrupole_coupling_mm_per_s": null, "contact_hyperfine_field_T": null}}, "mean_isomer_shift_mm_per_s": -0.09}, "structure": {"cell": {"a": 4.536, "b": 13.659, "c": 6.464}, "sites": [["Sc", "4k", 0, 0, 0.263], ["Sc", "8n", 0, 0.3287, 0.2554], ["Cr", "2b", 0.5, 0, 0], ["Ru", "2c", 0.5, 0, 0.5], ["Ru", "4i", 0, 0.1616, 0], ["Ru", "4j", 0, 0.1666, 0.5]], "relaxed_in": "r²SCAN", "starting_structure": "a calculated one from the Alexandria database"}, "ground_state": {"method": "r²SCAN", "program": "dft", "energy_above_hull_meV_per_atom": 16, "magnetic_order": "antiferromagnetic"}, "notes_on_the_results": {"notes": ["At Ru1, a coarser mesh of k-points changes the quadrupole coupling by 0.04 mm/s.", "At Ru1 the calculation gives a contact hyperfine field of zero.", "At Ru2, a coarser mesh of k-points changes the quadrupole coupling by 0.01 mm/s.", "At Ru2 the calculation gives a contact hyperfine field of size 23.2 T.", "At Ru3 the quadrupole coupling comes out as 0.06 mm/s in size. That isn't given as a value, since a coarser mesh of k-points changes it by 0.04 mm/s.", "At Ru3 the calculation gives a contact hyperfine field of zero.", "By Löwdin's projections, Ru1's d orbitals hold 7.63 electrons, and dxy + dx²−y² − (dxz + dyz)/2 − dz² is +0.02, with z along the axis of Vzz; Ru2's d orbitals hold 7.65 electrons, and dxy + dx²−y² − (dxz + dyz)/2 − dz² is +0.02, with z along the axis of Vzz. These counts move charge from anions to cations, so they compare only between sites with like neighbours, and to about 0.03 electron. A positive imbalance makes Vzz more positive, but uneven p orbitals, which aren't counted, often outweigh it."]}, "run_times": {"this_property": ["r²SCAN single point with electric field gradients, 2 runs (24 atoms, spin-polarised): 48 s (216 k-points) and 95 s (576 k-points) on 16 vCPUs (AMD EPYC).", "r²SCAN single point (24 atoms, 216 k-points, spin-polarised): 69 s on 16 vCPUs (AMD EPYC).", "Together these used 57 vCPU-minutes."]}}